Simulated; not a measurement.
{"formula": "Y3AuZn8", "space_group": "R3m", "property": "optical response and colour of a metal", "method": {"name": "r²SCAN", "program": "dft", "known_error": "In our tests on 21 metals, its reflectance near 633 nm missed the measured one by 4 percentage points in the median, but by 19 to 28 in copper, TiN and AuAl₂, and in an earlier test by 38 in VN."}, "notes": ["The spectrum is that of independent particles, without local fields or spin–orbit coupling. The free electrons' damping isn't calculated, but taken as 0.1 eV. The transitions between bands are smeared by 0.1 eV, and their lifetimes, which would smooth peaks and dips, are left out.", "A reflectance is a flat surface's at normal incidence, and the colour is that of its mirror reflection in daylight. They and ε are means over polarisations. The film is free-standing and has that mean ε, and the sunlight is AM1.5G. The sphere is far smaller than the wavelength, and a value for a range is a mean over photon energy.", "The lowest plasmon is taken as the first energy at which ε₁ rises through zero with an ε₂ under 2, or under 5 if that zero is sharp. The strongest peak of energy loss can lie far higher. Over 8 eV ε₁ often grazes zero, so the plasmon can be many eV wide, and another zero could have counted. Its energy hasn't been tested against measurement."], "values": {"unscreened_plasma_energy_of_free_electrons_eV": 3.21, "least_unscreened_plasma_energy_over_polarisations_eV": 2.9, "polarisation_of_plasmon_and_onset": "across c", "lowest_plasmon_eV": 13.21, "interband_onset_eV": null, "reflectance_percent": {"450 nm": 57, "550 nm": 60, "633 nm": 63, "650 nm": 64}, "permittivity_at_633_nm": {"ε1": -8.3, "ε2": 21}, "interband_ε2": {"0.5 eV": 107, "0.75 eV": 72, "1 eV": 59, "1.25 eV": 41, "1.5 eV": 27, "2 eV": 21, "3 eV": 12, "5 eV": 7.6}, "plasmonic_quality_−ε1/ε2_at_633_nm": 0.39, "colour_CIELAB": {"L*": 82, "a*": 2, "b*": 3, "C*": 3}, "sunlight_absorbed_by_an_opaque_piece_percent": 34, "daylight_through_a_10_nm_film_percent": 23, "width_of_hyperbolic_range_eV": 0.0, "absorption_of_a_small_sphere_in_water_um2_per_um3": {"400 to 700 nm": 16, "700 to 1350 nm": 4.0}, "mean_interband_ε2_from_800_to_2500_nm": 57}, "structure": {"cell": {"a": 5.3, "c": 26.444}, "sites": [["Y", "3a", 0, 0, 0], ["Y", "3a", 0, 0, 0.1274], ["Y", "3a", 0, 0, 0.5125], ["Au", "3a", 0, 0, 0.63], ["Zn", "3a", 0, 0, 0.3161], ["Zn", "3a", 0, 0, 0.8178], ["Zn", "9b", 0.1654, 0.8346, 0.3998], ["Zn", "9b", 0.1666, 0.8334, 0.9005]], "relaxed_in": "r²SCAN", "starting_structure": "a calculated one from the Alexandria database"}, "ground_state": {"method": "r²SCAN", "program": "dft", "energy_above_hull_meV_per_atom": 111, "magnetic_order": "none"}, "notes_on_the_results": {"notes": ["The free electrons' plasma energy is 3.21 eV (3.4 across c and 2.9 along c). The plasmon is given for light polarised across c, where the crystal conducts best. With the transitions between bands, the lowest plasmon lies at 13.21 eV, where that polarisation's ε₁ rises through zero and ε₂, with the free electrons' part, is 0.68.", "For light polarised across c, the ε₂ of the transitions between bands is already over 1 at 0.3 eV, the lowest energy that is looked at, so no onset is given. A clear window, in which it stays under 1 just above the plasmon, is looked for only where the plasmon lies under 5 eV.", "The absorption of a small sphere of it in water has no strong, clear peak between 0.5 and 5 eV, but rises to 69 μm² per μm³ by 5 eV. The sphere's plasmon needs ε₁ near −3.5 and a small ε₂.", "From 0.76 eV to 0.93 eV, ε₁ is negative for one polarisation and positive for another. But to count as hyperbolic it has to be larger in size than ε₂ in both, and no such range is 0.05 eV wide. Within that stretch it comes nearest at 0.84 eV, where ε is −21 + 64i across c and 4.6 + 69i along c."]}, "run_times": {"this_property": ["r²SCAN single point with independent-particle optics (12 atoms, 256 k-points, 155 bands, k·p interpolation between the k-points): 3.4 min on 4 vCPUs (Intel Xeon)."]}}